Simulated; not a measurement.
{"formula": "TiTaCAs", "space_group": "P-6m2", "property": "electric field gradients and quadrupole couplings", "method": {"name": "r²SCAN", "program": "dft", "known_error": "In our tests on 74 crystals, 83 quadrupole couplings of various elements lay typically 10% from the measured ones, and within 25% four times in five, though small ones can be far off."}, "notes": ["The gradients are for atoms at rest. Vzz is the tensor's principal value of largest size. A coupling is the size of eQVzz/h, for the isotope's tabulated quadrupole moment Q (Stone, IAEA, INDC(NDS)-0833, 2021). A site's number counts its element's sites in the structure's order.", "Spin–orbit coupling is left out, which can move the gradients at and beside Ta. In our tests it moved some heavy elements' by next to nothing, and Bi's in Bi₂Se₃ by over half."], "caution": "Some of these results are doubtful; see the notes after them.", "values": {"sites": {"Ti": {"Vzz_1e21_V_per_m2": 0.18, "asymmetry": 0.0, "isotope": "49Ti", "quadrupole_coupling_size_MHz": 1.06, "highest_NQR_line_MHz": 0.227}, "Ta": {"Vzz_1e21_V_per_m2": 0.89, "asymmetry": 0.0, "isotope": "181Ta", "quadrupole_coupling_size_MHz": 68.1, "highest_NQR_line_MHz": 14.6}, "C": {"Vzz_1e21_V_per_m2": 0.18, "asymmetry": 0.0}, "As1": {"Vzz_1e21_V_per_m2": -1.49, "asymmetry": 0.0, "Vzz_axis": "along c", "isotope": "75As", "quadrupole_coupling_size_MHz": 11.2, "highest_NQR_line_MHz": 5.61}, "As2": {"Vzz_1e21_V_per_m2": -7.34, "asymmetry": 0.0, "Vzz_axis": "along c", "isotope": "75As", "quadrupole_coupling_size_MHz": 55.2, "highest_NQR_line_MHz": 27.6}}}, "structure": {"cell": {"a": 3.268, "c": 11.822}, "sites": [["Ti", "2g", 0, 0, 0.3487], ["Ta", "2h", "1/3", "2/3", 0.1565], ["C", "2i", "2/3", "1/3", 0.2551], ["As", "1a", 0, 0, 0], ["As", "1d", "1/3", "2/3", 0.5]], "relaxed_in": "r²SCAN", "starting_structure": "a calculated one from the Open Quantum Materials Database"}, "ground_state": {"method": "r²SCAN", "program": "dft", "energy_above_hull_meV_per_atom": 14, "magnetic_order": "none"}, "notes_on_the_results": {"notes": ["By Löwdin's projections, As1's p orbital along the axis of Vzz holds 1.29 electrons, and the two across it 1.23 each on average; As2's p orbital along the axis of Vzz holds 1.36 electrons, and the two across it 1.24 each on average. These counts move charge from anions to cations, so they compare only between sites with like neighbours, and to about 0.03 electron. In our tests an imbalance of under 0.2 electron followed the gradient poorly.", "At Ti, Ta and C, a coarser mesh of k-points may change the gradient by up to a quarter, or by 0.04 × 10²¹ V/m² where it is small.", "The remaining notes are on the crystal's structure and ground state.", "The crystal lies 14 meV per atom above another structure of this formula, one from OQMD in space group P6_3mc."]}, "run_times": {"this_property": ["r²SCAN single point with electric field gradients (8 atoms, 4,375 k-points): 20 s on 16 vCPUs (AMD EPYC).", "r²SCAN single point with electric field gradients (8 atoms, 2,166 k-points): 35 s on 4 vCPUs (AMD EPYC).", "r²SCAN single point (8 atoms, 1,125 k-points): 23 s on 4 vCPUs (AMD EPYC).", "Together these used 9.2 vCPU-minutes."]}}